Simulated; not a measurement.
{"formula": "LuTaO4", "space_group": "C2/c", "property": "Seebeck coefficient against doping and temperature", "of": {"carriers": "holes"}, "method": {"name": "Boltzmann equation at a constant relaxation time, on HSE06's bands with spin–orbit coupling", "program": "The DFT code and BoltzTraP2 26.3.1", "known_error": "In our only tests with gaps over 1 eV in r²SCAN, on three oxides and TiCoSb, whose gaps reach 2.2 eV, it fell short of all 14 measured coefficients, typically by a third. Our tests had bands that were fitted to HSE06's levels at fewer k-points."}, "notes": ["Each mass is that of one parabolic band with as many holes and the same conductivity or Seebeck coefficient.", "The values without an axis are for grains of all orientations side by side. In so low a symmetry the axes are the conductivity's principal ones, which are found anew at each doping and temperature.", "While one sign of carrier conducts, the coefficient depends on how the relaxation time changes with energy, and not on its length. The second set of values has scattering in proportion to the density of states, which in doped crystals missed measurements by more, nearly always falling short, and sometimes had the wrong sign.", "Doping only moves the Fermi level in the static crystal's bands, which is crude at 10²¹ per cm³. Phonon drag and polarons are left out, and whether the crystal can be so doped or so heated isn't calculated.", "The remaining notes are on the crystal's structure and ground state.", "In a wide-gap oxide of Ti, V, Nb, Ta, Mo or W, the gap in r²SCAN is typically 0 to 15% below the measured edge of absorption, by our tests."], "caution": "Some of these results are doubtful; see the notes after them.", "structure": {"cell": {"a": 6.918, "b": 10.831, "c": 5.025, "beta": 131.04}, "sites": [["Lu", "4e", 0, 0.1314, 0.25], ["Ta", "4e", 0, 0.6033, 0.25], ["O", "8f", 0.1612, 0.2887, 0.6608], ["O", "8f", 0.246, 0.4684, 0.2173]], "relaxed_in": "r²SCAN", "starting_structure": "a calculated one from the Materials Project"}, "values": {"net_doping_per_cm3": [1e+18, 1e+19, 1e+20, 1e+21], "seebeck_coefficient_microvolt_per_K": {"300 K": [622, 425, 234, 87], "600 K": [726, 527, 332, 156], "900 K": [792, 593, 396, 210]}, "seebeck_coefficient_with_scattering_by_density_of_states_microvolt_per_K": {"300 K": [564, 367, 178, 39], "600 K": [656, 457, 262, 85], "900 K": [714, 516, 319, 131]}, "seebeck_coefficient_by_axis_microvolt_per_K": {"best conducting": {"300 K": [612, 415, 224, 75], "600 K": [706, 507, 312, 134], "900 K": [765, 567, 370, 183]}, "second": {"300 K": [648, 450, 260, 106], "600 K": [750, 551, 355, 169], "900 K": [806, 608, 410, 219]}, "third": {"300 K": [628, 430, 239, 94], "600 K": [760, 562, 368, 205], "900 K": [846, 648, 451, 266]}}, "conductivity_over_relaxation_time_1e18_per_ohm_m_s": {"300 K": [0.013, 0.13, 1.2, 11], "600 K": [0.01, 0.1, 1.0, 8.9], "900 K": [0.0079, 0.079, 0.78, 7.0]}, "conductivity_over_relaxation_time_by_axis_1e18_per_ohm_m_s": {"best conducting": {"300 K": [0.025, 0.25, 2.4, 18], "600 K": [0.018, 0.18, 1.8, 14], "900 K": [0.012, 0.12, 1.2, 10]}, "second": {"300 K": [0.0086, 0.086, 0.87, 9.4], "600 K": [0.0087, 0.087, 0.87, 8.3], "900 K": [0.0073, 0.073, 0.72, 6.7]}, "third": {"300 K": [0.0046, 0.046, 0.46, 4.0], "600 K": [0.0043, 0.043, 0.43, 4.1], "900 K": [0.0041, 0.041, 0.41, 4.0]}}, "fermi_level_below_the_valence_band_top_eV": {"300 K": [-0.12, -0.06, 0.0, 0.11], "600 K": [-0.31, -0.19, -0.07, 0.08], "900 K": [-0.53, -0.35, -0.17, 0.03]}, "conductivity_mass_in_electron_masses": {"300 K": [2.2, 2.2, 2.3, 2.7], "600 K": [2.7, 2.7, 2.8, 3.2], "900 K": [3.6, 3.6, 3.6, 4.0]}, "seebeck_mass_in_electron_masses": {"300 K": [2.7, 2.7, 2.8, 3.0], "600 K": [3.0, 3.0, 3.0, 3.2], "900 K": [3.4, 3.4, 3.4, 3.5]}, "highest_power_factor_over_relaxation_time_1e10_W_per_m_K2_s": {"300 K": 8.5, "600 K": 22, "900 K": 31}, "doping_at_that_power_factor_per_cm3": {"300 K": 4e+20, "600 K": 1e+21, "900 K": 1e+21}, "seebeck_coefficient_at_that_power_factor_microvolt_per_K": {"300 K": 131, "600 K": 156, "900 K": 210}, "gap_of_these_bands_eV": 5.74}, "ground_state": {"method": "r²SCAN", "program": "dft", "energy_above_hull_meV_per_atom": 0, "magnetic_order": "none"}, "notes_on_the_results": {"notes": ["HSE06's levels were calculated at every k-point. A rough fit to them, from r²SCAN's bands, served only to choose the first of those k-points.", "The bands have a gap of 5.74 eV, against a gap of 4.57 eV in r²SCAN with spin–orbit coupling.", "Within 0.3 eV of their top, the valence bands have maxima at Γ (one valley), at a point near k = (0.55, 0, −0.58) (2 valleys, 0.20 eV lower) and at the zone-boundary point k = (0, 1, 0) (one valley, 0.28 eV lower). Here k is in the reciprocal axes of the conventional cell. Valleys with a barrier of under 15 meV between them count as one. Where two bands cross, the interpolation can make the crossing look like a valley.", "The sums count the calculated bands' states within 1.2 eV of the band edges, with BoltzTraP2's limit on the Fermi function's argument (fd._FD_XMAX) set to 60. For the second set, our script finds the mean squared velocity at each energy in bins of 0.005 meV, on up to eight randomly shifted k-meshes.", "BoltzTraP2 interpolated the bands from 279 k-points that symmetry leaves distinct, and misses further points near the edges by about 1 meV. As a check, the sums were repeated with those further points in the interpolation, with other random shifts. That changes the given tables of Seebeck coefficients and conductivities by 1% or less, with a coefficient's size taken as at least 86 μV/K and at most 500.", "The highest power factor is sought among the dopings of 10¹⁷ to 10²¹ per cm³ that give the coefficient the carriers' own sign, and leave the Fermi level within 0.5 eV of the gap. At 600 and 900 K it is still rising at one of those limits."]}, "run_times": {"this_property": ["r²SCAN+SOC single point with band energies, 7 runs (12 atoms, 75 k-points): from 10 s (bands at 24 k-points) to 23 s (bands at 95 k-points) on 16 vCPUs (AMD EPYC), summing to 1.9 min.", "Gaussian-process model of a hybrid's correction to the bands, 4 runs: 2 to 3 s each on 4 vCPUs (AMD EPYC), summing to 9 s.", "HSE06+SOC single point with band energies, 8 runs (12 atoms, 36 k-points, light settings): from 80 s (bands at 12 k-points) to 11 min (bands at 89 k-points) on 16 vCPUs, summing to 33 min.", "BoltzTraP2, band interpolation and Boltzmann transport, 2 runs (12 atoms, 11 bands): 40 s (319 irreducible k-points) and 43 s (279 irreducible k-points) on 4 vCPUs (AMD EPYC).", "BoltzTraP2, band interpolation and search for valleys (12 atoms, 11 bands, 279 irreducible k-points): 7 s on 4 vCPUs (AMD EPYC).", "Together these used 9.4 vCPU-hours."]}}